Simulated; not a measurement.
{"material": "amorphous SiO₂/largely crystalline HfO₂ with an oxide layer of 50% In and 50% Li", "family": "dipole layers between amorphous silica and largely crystalline hafnia", "design": {"dopant": "Li", "codopant": "In", "share": 50}, "added_cations_1e14_per_cm2": {"In": 3.63, "Li": 3.63}, "method": "Learned potentials made this structure. NEP89 quenched the two films, and PET-MAD relaxed them, and then, with every mass set to 25 u, melted the middle of the stack at 5000 K, held it at 3200 K for 4.5 ps, cooled it to 1400 K in 9 ps and then to 100 K, and relaxed it. r²SCAN at 500 eV (PAW, Γ point, dipole correction) then relaxed it for up to 12 steps, towards 0.12 eV/Å. Atoms tagged 0 stayed where the potentials put them, and those tagged 2 moved as one body. The undoped stacks' and crystalline oxides' values were calculated beforehand in the DFT code, with the same PAW files. A threshold shift is the vacuum step of a blank, which is the same stack with a layer of HfO₂, less this stack's.", "check_against_measurements": "This method missed its check: for six elements, differences between mean shifts were 0.32 V off, where 0.25 was allowed and predicting no change gives 0.44. That supports a large change's direction, and not its size. The other quantities are unchecked. No measured shift was compared for In. No measured shift was compared for Li.", "limits": "There is no silicon channel, gate metal or fixed charge, and the layer was put at the interface by hand. The potentials have no explicit long-range electrostatics. PET-MAD's energies favour large dipoles more than r²SCAN's do, so it probably exaggerates differences between layers. The slab's free faces can set its gap. The melt's height is fixed by an assumed volume for each oxide, which the added thickness mostly repeats.", "note": "This is one small glass. Its step scatters from glass to glass by 0.6 to 1.2 V, depending on the layer, so only the mean of many is a prediction. A state's shares are as the DFT code divides it among the atoms, and another division would give other shares.", "zero_of_the_shifts": "The blank only adds HfO₂ to HfO₂, which should shift nothing, yet its vacuum step lies 0.26 ± 0.05 V from that of the stack with no layer, for an unknown cause. So the zero of these shifts is unsure by about that much, and those from the blank were mostly more negative than the measured ones.", "threshold_shift_of_all_cells_V": {"mean": -0.662, "standard_error": 0.074, "cells": 127, "mean_from_the_stack_with_no_layer": -0.394}, "r2SCAN": {"vacuum_step_hafnia_less_silica_eV": -0.024, "slab_gap_eV": 3.64, "highest_filled_state_shares": {"O": 0.95, "Si": 0.0, "Hf": 0.04, "Li": 0.01, "In": 0.0}, "lowest_empty_state_shares": {"O": 0.57, "Si": 0.09, "Hf": 0.03, "Li": 0.03, "In": 0.28}, "threshold_shift_V": -0.974, "largest_force_left_eV_per_angstrom": 0.084, "dopants": {"In": {"effective_coordination_number": 4.98, "oxygen_bond_angstrom": 2.12, "share_of_its_oxygens_on_Si": 0.43, "share_of_its_oxygens_on_Hf": 0.76}, "Li": {"effective_coordination_number": 2.85, "oxygen_bond_angstrom": 1.967, "share_of_its_oxygens_on_Si": 0.5, "share_of_its_oxygens_on_Hf": 0.67}}, "Si_O_Si_bridges": 42, "oxygens_on_one_Si": 12, "O_O_bonds": 0}, "structure_from_the_learned_potentials": {"cell_angstrom": [10.5, 10.5, 29.0], "elements": "O O Si Si Si Si O Si O O O Si O O O O O O O O Si Si Si Si O O O O O O O Si O O O O O O Si O Si O O O Si Si Si Si O O Si Si Si O O O Si O O O O O O Si Si Si O O O O O O Hf O O O Hf O Hf O O Hf Hf O Hf O O O O Hf O Hf Hf O O O O O O O O O O O O O O O O Hf O O Hf Hf O Hf O O O O Hf Hf Hf O Hf Hf Hf Hf O O O O O O Hf O O O O Hf Hf O O Hf O O O Li Li In Li O In O In In O O O Li", "tags": "0100001111100111010100100100001000100110110110111110111110110001001100001121112222212221222111221122212121111112122221121212122112112221121121211111111111111111", "positions_angstrom": [[1.488, 1.186, 7.289], [3.37, 1.462, 10.256], [5.208, 3.607, 6.633], [2.001, 6.512, 8.854], [0.108, 1.765, 7.983], [2.524, 10.424, 7.063], [0.258, 1.851, 9.554], [6.78, 9.204, 12.818], [2.667, 3.166, 12.131], [3.344, 0.528, 12.684], [7.418, 10.354, 13.689], [10.142, 4.735, 8.283], [2.964, 9.984, 8.581], [8.655, 7.754, 10.628], [4.424, 9.63, 10.672], [3.015, 3.404, 15.556], [0.076, 7.246, 5.489], [8.387, 5.288, 11.842], [6.92, 10.474, 6.501], [5.164, 9.09, 13.088], [5.449, 0.636, 6.835], [6.545, 5.991, 6.774], [5.091, 5.609, 11.801], [3.738, 6.014, 6.498], [5.057, 3.62, 8.249], [6.801, 3.884, 10.215], [7.717, 6.801, 6.018], [5.443, 2.107, 6.156], [2.614, 6.814, 5.665], [1.752, 9.341, 6.131], [2.304, 7.056, 10.312], [5.653, 4.68, 9.312], [9.348, 0.839, 7.474], [1.266, 7.563, 7.857], [6.25, 6.557, 11.148], [9.539, 5.99, 7.462], [3.376, 6.123, 8.083], [2.596, 8.583, 12.373], [8.33, 4.013, 10.774], [9.103, 8.836, 6.604], [3.881, 9.559, 12.22], [9.38, 10.457, 10.724], [10.342, 3.314, 7.503], [8.982, 2.601, 11.33], [9.403, 3.615, 14.987], [9.23, 7.217, 6.418], [2.543, 1.602, 11.756], [4.513, 2.86, 15.964], [4.474, 4.944, 10.393], [9.183, 4.477, 9.516], [10.079, 1.408, 10.955], [4.172, 0.146, 9.46], [2.424, 7.017, 11.945], [0.064, 3.356, 13.93], [9.636, 8.093, 16.119], [1.32, 6.106, 12.611], [7.788, 6.816, 11.658], [7.96, 9.428, 8.698], [0.936, 1.214, 11.833], [6.99, 9.594, 11.237], [6.523, 4.466, 6.207], [3.907, 4.44, 6.07], [3.986, 0.092, 6.315], [8.272, 9.336, 10.293], [1.427, 7.761, 6.241], [8.323, 10.082, 7.272], [5.628, 4.534, 12.832], [3.871, 6.412, 12.422], [5.176, 6.732, 6.307], [1.083, 5.178, 8.894], [6.45, 5.825, 8.425], [5.37, 0.556, 8.454], [9.197, 4.371, 18.082], [0.353, 8.438, 18.319], [7.607, 4.251, 21.689], [7.564, 0.542, 17.677], [7.32, 0.753, 15.436], [5.552, 4.161, 15.972], [7.608, 8.032, 23.068], [0.613, 6.785, 21.486], [4.108, 4.257, 21.698], [5.858, 5.367, 21.972], [4.106, 8.035, 23.073], [7.911, 8.615, 18.385], [5.858, 0.123, 21.98], [0.608, 4.256, 21.698], [9.357, 1.486, 23.46], [7.576, 3.1, 17.781], [2.357, 1.491, 23.468], [4.107, 2.787, 23.092], [5.858, 1.488, 23.458], [2.214, 9.588, 18.212], [7.65, 1.729, 19.354], [9.395, 2.98, 19.524], [2.358, 9.183, 23.504], [2.358, 3.935, 23.511], [9.228, 0.321, 15.812], [4.062, 5.115, 17.949], [9.354, 3.931, 23.51], [0.61, 9.51, 21.688], [4.1, 1.538, 21.505], [6.009, 0.246, 19.799], [2.356, 6.74, 23.451], [7.562, 5.6, 17.726], [7.606, 1.533, 21.503], [9.413, 5.8, 19.786], [10.0, 3.319, 16.473], [4.47, 2.612, 17.578], [5.788, 5.553, 19.845], [3.909, 6.687, 19.311], [1.488, 3.185, 18.384], [4.096, 6.786, 21.487], [5.9, 4.228, 18.196], [0.61, 8.033, 23.073], [5.86, 9.179, 23.5], [2.358, 0.129, 21.985], [7.608, 9.506, 21.682], [5.416, 7.839, 18.706], [2.364, 6.782, 17.742], [4.106, 9.51, 21.688], [0.551, 1.724, 19.382], [0.608, 2.786, 23.092], [2.221, 4.658, 17.215], [9.359, 6.736, 23.44], [0.794, 6.778, 19.387], [9.358, 5.367, 21.972], [2.357, 5.373, 21.977], [6.051, 9.591, 18.021], [4.083, 10.317, 17.847], [5.861, 3.933, 23.51], [2.527, 8.229, 19.698], [9.352, 0.408, 19.762], [5.856, 6.739, 23.438], [0.609, 1.538, 21.505], [7.608, 2.784, 23.088], [2.261, 5.477, 19.919], [5.911, 2.855, 19.68], [9.356, 9.176, 23.498], [0.63, 0.462, 17.768], [9.378, 9.684, 17.464], [9.359, 0.123, 21.981], [2.324, 0.615, 19.781], [7.606, 6.78, 21.484], [0.985, 7.384, 16.281], [2.093, 9.014, 16.259], [8.062, 2.646, 14.676], [8.647, 5.099, 15.002], [4.365, 10.32, 15.708], [3.104, 3.599, 10.273], [1.81, 4.387, 13.718], [0.204, 1.471, 16.142], [1.682, 5.66, 15.417], [7.429, 6.914, 19.372], [7.53, 7.718, 13.011], [6.822, 4.324, 14.394], [4.261, 1.503, 19.344], [6.145, 9.671, 16.043], [0.264, 5.683, 17.623], [5.254, 1.644, 15.221], [8.367, 6.716, 16.036]]}, "structure_after_r2SCAN": {"cell_angstrom": [10.5, 10.5, 29.0], "elements": "O O Si Si Si Si O Si O O O Si O O O O O O O O Si Si Si Si O O O O O O O Si O O O O O O Si O Si O O O Si Si Si Si O O Si Si Si O O O Si O O O O O O Si Si Si O O O O O O Hf O O O Hf O Hf O O Hf Hf O Hf O O O O Hf O Hf Hf O O O O O O O O O O O O O O O O Hf O O Hf Hf O Hf O O O O Hf Hf Hf O Hf Hf Hf Hf O O O O O O Hf O O O O Hf Hf O O Hf O O O Li Li In Li O In O In In O O O Li", "tags": "0100001111100111010100100100001000100110110110111110111110110001001100001121112222212221222111221122212121111112122221121212122112112221121121211111111111111111", "positions_angstrom": [[1.488, 1.186, 7.289], [3.378, 1.452, 10.248], [5.208, 3.607, 6.633], [2.001, 6.512, 8.854], [0.108, 1.765, 7.983], [2.524, 10.424, 7.063], [0.251, 1.838, 9.55], [6.801, 9.199, 12.806], [2.707, 3.143, 12.113], [3.359, 0.511, 12.674], [7.477, 10.344, 13.65], [10.142, 4.735, 8.283], [2.964, 9.984, 8.581], [8.661, 7.744, 10.609], [4.426, 9.619, 10.66], [3.088, 3.37, 15.517], [0.076, 7.246, 5.489], [8.39, 5.279, 11.822], [6.92, 10.474, 6.501], [5.186, 9.087, 13.075], [5.449, 0.636, 6.835], [6.545, 5.991, 6.774], [5.11, 5.605, 11.799], [3.738, 6.014, 6.498], [5.057, 3.62, 8.249], [6.804, 3.868, 10.193], [7.717, 6.801, 6.018], [5.443, 2.107, 6.156], [2.614, 6.814, 5.665], [1.752, 9.341, 6.131], [2.316, 7.061, 10.304], [5.653, 4.68, 9.312], [9.348, 0.839, 7.474], [1.266, 7.563, 7.857], [6.258, 6.551, 11.124], [9.539, 5.99, 7.462], [3.376, 6.123, 8.083], [2.617, 8.568, 12.366], [8.33, 4.0, 10.763], [9.103, 8.836, 6.604], [3.898, 9.546, 12.213], [9.392, 10.44, 10.721], [10.342, 3.314, 7.503], [8.979, 2.586, 11.308], [9.476, 3.584, 14.927], [9.23, 7.217, 6.418], [2.554, 1.583, 11.756], [4.586, 2.827, 15.931], [4.483, 4.939, 10.395], [9.173, 4.474, 9.502], [10.084, 1.394, 10.958], [4.172, 0.146, 9.46], [2.439, 7.004, 11.939], [0.121, 3.341, 13.848], [9.724, 8.052, 16.101], [1.339, 6.084, 12.591], [7.794, 6.807, 11.643], [7.96, 9.428, 8.698], [0.951, 1.197, 11.817], [6.991, 9.582, 11.219], [6.523, 4.466, 6.207], [3.907, 4.44, 6.07], [3.986, 0.092, 6.315], [8.28, 9.326, 10.291], [1.427, 7.761, 6.241], [8.323, 10.082, 7.272], [5.668, 4.536, 12.818], [3.889, 6.405, 12.412], [5.176, 6.732, 6.307], [1.083, 5.178, 8.894], [6.45, 5.825, 8.425], [5.37, 0.556, 8.454], [9.307, 4.326, 18.038], [0.457, 8.4, 18.277], [7.71, 4.208, 21.65], [7.644, 0.503, 17.636], [7.406, 0.719, 15.421], [5.624, 4.13, 15.938], [7.711, 7.989, 23.029], [0.715, 6.743, 21.448], [4.21, 4.214, 21.66], [5.961, 5.325, 21.933], [4.208, 7.992, 23.035], [8.005, 8.589, 18.369], [5.961, 0.081, 21.942], [0.71, 4.213, 21.659], [9.46, 1.443, 23.422], [7.679, 3.063, 17.747], [2.459, 1.448, 23.429], [4.21, 2.744, 23.053], [5.96, 1.445, 23.42], [2.303, 9.558, 18.174], [7.748, 1.689, 19.315], [9.493, 2.933, 19.479], [2.46, 9.14, 23.466], [2.46, 3.893, 23.472], [9.311, 0.283, 15.784], [4.166, 5.096, 17.911], [9.457, 3.889, 23.471], [0.713, 9.467, 21.65], [4.203, 1.495, 21.466], [6.099, 0.201, 19.758], [2.459, 6.698, 23.413], [7.678, 5.567, 17.671], [7.709, 1.491, 21.464], [9.515, 5.755, 19.74], [10.088, 3.286, 16.404], [4.536, 2.592, 17.544], [5.901, 5.515, 19.8], [4.012, 6.658, 19.275], [1.565, 3.145, 18.345], [4.198, 6.743, 21.449], [5.998, 4.199, 18.153], [0.712, 7.99, 23.034], [5.962, 9.136, 23.461], [2.46, 0.086, 21.947], [7.71, 9.463, 21.643], [5.522, 7.79, 18.647], [2.461, 6.751, 17.708], [4.208, 9.468, 21.65], [0.645, 1.683, 19.353], [0.71, 2.744, 23.054], [2.321, 4.629, 17.201], [9.461, 6.693, 23.401], [0.9, 6.743, 19.353], [9.46, 5.324, 21.933], [2.46, 5.33, 21.938], [6.14, 9.546, 17.986], [4.176, 10.284, 17.797], [5.963, 3.89, 23.472], [2.631, 8.191, 19.653], [9.451, 0.364, 19.711], [5.958, 6.696, 23.4], [0.712, 1.495, 21.467], [7.71, 2.742, 23.05], [2.364, 5.439, 19.871], [6.006, 2.816, 19.629], [9.459, 9.134, 23.459], [0.72, 0.433, 17.729], [9.474, 9.648, 17.438], [9.462, 0.08, 21.942], [2.422, 0.57, 19.744], [7.708, 6.737, 21.446], [1.08, 7.355, 16.251], [2.19, 8.982, 16.224], [8.135, 2.61, 14.626], [8.715, 5.063, 14.944], [4.457, 10.28, 15.712], [3.204, 3.528, 10.294], [1.876, 4.375, 13.711], [0.284, 1.432, 16.11], [1.791, 5.64, 15.389], [7.546, 6.868, 19.334], [7.535, 7.706, 12.99], [6.886, 4.276, 14.362], [4.358, 1.461, 19.304], [6.235, 9.629, 16.005], [0.376, 5.643, 17.584], [5.333, 1.609, 15.197], [8.453, 6.672, 16.024]]}, "run_times": ["melt and quench of 2 cells with the learned potential PET-MAD, 64 runs (160 atoms): 4,083 to 8,524 s each on 4 vCPUs (AMD EPYC).", "r²SCAN relaxation, 127 runs (160 atoms): 105 to 904 s each on 16 vCPUs (AMD EPYC, Intel Xeon).", "HSE06 single point, 4 runs (160 atoms): 442 to 1,433 s each on 16 vCPUs (AMD EPYC, Intel Xeon)."]}